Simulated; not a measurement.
{"formula": "Te2BrCl", "space_group": "C2/m", "property": "effective masses", "method": {"name": "r²SCAN+rVV10 without spin–orbit coupling or phonons, as the bare bands' conductivity masses, averaged over each edge's carriers at 300 K", "program": "The DFT code and BoltzTraP2 26.3.1", "known_error": "In our tests against HSE06 with spin–orbit coupling, r²SCAN's mean masses were 8% off for the electrons of 12 semiconductors and 13% off for the holes of nine, which were mostly too light."}, "notes": ["A carrier's mass is the harmonic mean over directions.", "The distance to the next band is the least at one k-point, among the states within 0.1 eV of the edge.", "Spin–orbit coupling on its heavy atoms can change the masses markedly.", "Coordinates of k are in the reciprocal axes of the conventional cell."], "caution": "The crystal's structure or ground state is in some doubt; see the notes after the results.", "structure": {"cell": {"a": 14.374, "b": 4.089, "c": 10.879, "beta": 127.8}, "sites": [["Te", "4i", 0.0759, 0, 0.3449], ["Te", "4i", 0.3028, 0, 0.6976], ["Br", "4i", 0.3464, 0, 0.3068], ["Cl", "4i", 0.0923, 0, 0.9286]], "relaxed_in": "r²SCAN+rVV10", "starting_structure": "a calculated one, made by putting other elements into a structure from the Materials Project or the Crystallography Open Database and relaxing it with the learned potential PET-OMat"}, "values": {"electron_mass_mₑ": 0.34, "electron_masses_by_direction_mₑ": {"along b": 0.16, "along a": 0.37, "normal to the ab plane": 9.7}, "electron_density_of_states_mass_mₑ": 0.75, "effective_density_of_conduction_states_at_300_K_per_cm3": 1.6e+19, "conduction_bottom_at": "zone-boundary point k = (1, 0, 0)", "distance_to_the_next_conduction_band_eV": 0.44, "hole_mass_mₑ": 1.6, "hole_masses_by_direction_mₑ": {"at 11° from c": 1.1, "along b": 1.8, "at 11° from the normal to the bc plane": 2.5}, "hole_density_of_states_mass_mₑ": 1.7, "effective_density_of_valence_states_at_300_K_per_cm3": 5.4e+19, "valence_top_at": "zone-boundary point k = (0, 0, 0.5)", "distance_to_the_next_valence_band_eV": 0.46}, "ground_state": {"method": "r²SCAN+rVV10", "program": "dft", "energy_above_hull_meV_per_atom": 22, "magnetic_order": "none"}, "notes_on_the_results": {"notes": ["The remaining notes are on the crystal's structure and ground state.", "The crystal's relaxation moved far from the starting structure.", "At its size, the gap in r²SCAN+rVV10 is typically 20 to 40% too narrow, by our tests, and can be under half the real one."]}, "run_times": {"this_property": ["r²SCAN+rVV10 single point with band energies, 2 runs (8 atoms, 40 k-points): 8 s (bands at 62 k-points) and 22 s (bands at 58 k-points) on 4 vCPUs.", "r²SCAN+rVV10 single point with band energies, 4 runs (8 atoms, 40 k-points): from 10 s (bands at 262 k-points) to 16 s (bands at 320 k-points) on 16 vCPUs (Intel Xeon), summing to 51 s.", "BoltzTraP2, band interpolation and Boltzmann transport (8 atoms, 4 bands, 629 irreducible k-points): 30 s on 4 vCPUs (AMD EPYC).", "Together these used 18 vCPU-minutes."]}}